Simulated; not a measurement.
{"material": "amorphous SiO₂/largely crystalline HfO₂ with an oxide layer of Sn, at 3.6×10¹⁴ cations/cm²", "family": "thinner and thicker dipole layers between amorphous silica and largely crystalline hafnia", "design": {"dopant": "Sn", "codopant": null, "share": 50, "cations": 4}, "added_cations_1e14_per_cm2": {"Sn": 3.63}, "method": "Learned potentials made this structure. NEP89 quenched the two films, and PET-MAD relaxed them, and then, with every mass set to 25 u, melted the middle of the stack at 5000 K, held it at 3200 K for 4.5 ps, cooled it to 1400 K in 9 ps and then to 100 K, and relaxed it. r²SCAN at 500 eV (PAW, Γ point, dipole correction) then relaxed it for up to 12 steps, towards 0.12 eV/Å. Atoms tagged 0 stayed where the potentials put them, and those tagged 2 moved as one body. The undoped stacks' and crystalline oxides' values were calculated beforehand in the DFT code, with the same PAW files. A threshold shift is the vacuum step of a blank, which is the same stack with a layer of HfO₂, less this stack's. The blank's layer has as many cations as this one. What HSE06 adds to the blank is taken from a blank with eight. No cell was tested for whether bonds still join the silica to the hafnia.", "check_against_measurements": "At this dose the method failed its check. With La, Al and Y, mean shifts from the blank were 0.165 V off, where predicting no shift gives 0.166, though the three came out in the measured order. From the stack with no layer, which wasn't the check's zero, they were 0.05 V off. The measured values were interpolated or scaled from other doses, and the other elements and quantities are unchecked at this one. No measured shift was compared for Sn.", "limits": "There is no silicon channel, gate metal or fixed charge, and the layer was put at the interface by hand. The potentials have no explicit long-range electrostatics. PET-MAD's energies favour large dipoles more than r²SCAN's do, so it probably exaggerates differences between layers. The slab's free faces can set its gap. The melt's height is fixed by an assumed volume for each oxide, which the added thickness mostly repeats.", "note": "This is one small glass. Its step scatters from glass to glass by 0.6 to 1.2 V, depending on the layer, so only the mean of many is a prediction. A state's shares are as the DFT code divides it among the atoms, and another division would give other shares.", "zero_of_the_shifts": "The blank only adds HfO₂ to HfO₂, which should shift nothing, yet its vacuum step lies 0.21 ± 0.05 V from that of the stack with no layer, for an unknown cause. So the zero of these shifts is unsure by about that much, and those from the blank were mostly more negative than the measured ones. This layer's mean shift is negative from the blank and positive from the stack with no layer, so the calculation doesn't show which way it moves a threshold.", "threshold_shift_of_all_cells_V": {"mean": -0.082, "standard_error": 0.066, "cells": 118, "mean_from_the_stack_with_no_layer": 0.111}, "r2SCAN": {"vacuum_step_hafnia_less_silica_eV": -1.516, "slab_gap_eV": 3.536, "highest_filled_state_shares": {"O": 0.96, "Si": 0.02, "Hf": 0.02, "Sn": 0.0}, "lowest_empty_state_shares": {"O": 0.57, "Si": 0.02, "Hf": 0.1, "Sn": 0.31}, "threshold_shift_V": 0.839, "largest_force_left_eV_per_angstrom": 0.09, "dopants": {"Sn": {"effective_coordination_number": 4.99, "oxygen_bond_angstrom": 2.039, "share_of_its_oxygens_on_Si": 0.26, "share_of_its_oxygens_on_Hf": 0.79}}, "Si_O_Si_bridges": 43, "oxygens_on_one_Si": 10, "O_O_bonds": 0}, "structure_from_the_learned_potentials": {"cell_angstrom": [10.5, 10.5, 28.0], "elements": "O Si O Si O O O O O O Si O Si O O O O Si O Si O O O Si O O Si O O O O Si Si Si O O Si O Si O O O O O O O Si Si Si O Si O Si Si O Si O O O O Si O Si Si O O O O O O Si O O Hf O O O O O O O Hf O O Hf O O Hf Hf Hf Hf O O O O O Hf O O O O O Hf O Hf Hf Hf O Hf O Hf Hf O O O Hf O Hf Hf O O O O Hf O O O O O O Hf O O Hf O O Hf O O Hf Hf O O O O Sn Sn O O O O Sn O Sn O O", "tags": "100011000101101101011011100110011111000111001110001001111000010000000100112112122211122211122211212112212121122112112112212212222112221121122211111111111111", "positions_angstrom": [[5.477, 3.574, 13.58], [8.499, 0.38, 6.506], [6.005, 5.307, 8.098], [9.253, 5.872, 7.041], [7.027, 1.802, 12.378], [6.76, 4.127, 10.236], [2.183, 1.842, 8.287], [8.112, 10.235, 7.949], [0.698, 2.908, 6.366], [6.288, 8.967, 9.413], [9.8, 2.844, 7.214], [1.531, 3.97, 14.673], [1.045, 2.19, 9.399], [5.594, 0.103, 7.48], [1.555, 3.653, 9.946], [9.053, 0.639, 11.359], [1.512, 9.627, 7.955], [7.018, 8.33, 10.705], [10.091, 1.973, 8.55], [9.434, 6.975, 9.901], [4.242, 4.009, 9.713], [7.318, 10.379, 5.494], [6.796, 0.925, 9.907], [2.921, 4.252, 10.658], [8.618, 8.259, 10.483], [7.854, 5.862, 6.209], [1.434, 7.113, 6.192], [1.315, 8.855, 14.862], [2.752, 8.286, 9.928], [1.994, 0.681, 5.926], [9.397, 4.352, 7.58], [1.738, 9.231, 13.354], [0.027, 0.921, 11.982], [6.443, 2.265, 13.818], [10.159, 2.865, 15.717], [6.876, 9.601, 11.883], [5.011, 2.874, 6.291], [5.503, 6.865, 5.991], [4.252, 7.87, 5.999], [8.839, 5.639, 10.593], [1.936, 7.877, 12.433], [0.965, 1.245, 10.694], [9.069, 6.907, 8.304], [4.816, 9.271, 5.283], [0.518, 10.063, 12.661], [2.691, 5.844, 10.896], [7.341, 5.376, 11.157], [2.5, 8.381, 8.347], [2.096, 2.129, 6.682], [8.59, 2.023, 6.484], [1.95, 7.276, 10.943], [5.71, 4.23, 5.71], [5.738, 3.947, 8.974], [0.672, 2.527, 14.492], [10.496, 2.176, 13.045], [7.46, 0.658, 11.374], [1.75, 1.393, 14.806], [1.685, 7.072, 7.811], [0.053, 6.23, 6.073], [9.991, 10.393, 6.2], [1.025, 9.971, 6.425], [6.496, 6.818, 10.972], [6.66, 10.376, 8.662], [6.28, 5.552, 6.497], [3.852, 8.416, 7.466], [5.303, 1.534, 5.409], [3.381, 3.003, 6.257], [5.571, 2.79, 7.836], [1.128, 8.597, 5.597], [7.564, 2.697, 14.875], [5.718, 0.02, 5.856], [2.946, 6.941, 5.506], [6.615, 2.967, 17.529], [10.03, 1.128, 18.582], [6.382, 9.183, 20.897], [7.845, 9.482, 15.182], [9.652, 7.797, 16.813], [6.38, 3.936, 20.899], [9.766, 5.15, 16.926], [8.133, 3.61, 22.71], [8.132, 8.861, 22.71], [4.63, 5.05, 21.192], [3.076, 3.585, 12.138], [6.698, 5.053, 16.201], [0.97, 4.089, 17.128], [9.881, 9.184, 20.894], [1.139, 1.168, 22.657], [8.131, 10.299, 21.184], [4.664, 9.074, 17.379], [2.857, 1.179, 18.593], [8.307, 3.632, 16.53], [9.884, 1.209, 20.703], [4.633, 1.168, 22.656], [2.878, 3.937, 20.899], [4.598, 10.46, 19.087], [4.381, 2.488, 18.396], [4.633, 10.298, 21.185], [6.37, 7.903, 17.022], [1.129, 3.608, 22.717], [4.593, 7.679, 18.884], [8.131, 0.245, 18.962], [6.382, 6.46, 20.707], [2.881, 7.714, 22.289], [8.032, 5.35, 19.028], [2.881, 2.461, 22.284], [6.28, 9.306, 14.146], [9.882, 2.463, 22.285], [8.142, 7.907, 18.84], [3.604, 0.605, 15.002], [1.127, 8.861, 22.711], [1.131, 5.048, 21.192], [9.722, 6.555, 18.495], [3.084, 0.081, 16.925], [2.884, 1.214, 20.697], [6.3, 10.464, 17.18], [2.822, 6.574, 18.516], [4.627, 3.608, 22.713], [4.818, 4.037, 17.056], [8.102, 9.223, 17.176], [9.884, 3.933, 20.898], [8.124, 1.171, 22.654], [1.023, 7.669, 18.577], [1.138, 6.42, 22.661], [1.13, 10.3, 21.184], [1.311, 2.375, 18.07], [2.886, 6.464, 20.705], [2.88, 9.188, 20.902], [9.881, 6.46, 20.707], [8.133, 6.42, 22.662], [4.349, 5.356, 15.064], [6.464, 6.665, 18.628], [6.38, 1.21, 20.698], [4.633, 8.857, 22.71], [6.382, 7.712, 22.289], [2.888, 7.957, 17.022], [9.157, 2.777, 18.095], [9.882, 7.716, 22.286], [4.886, 5.198, 18.772], [4.686, 9.326, 15.333], [6.379, 2.462, 22.282], [8.133, 5.05, 21.19], [4.632, 6.417, 22.666], [1.225, 0.021, 19.134], [3.974, 2.667, 15.628], [10.036, 10.286, 17.087], [0.957, 8.78, 16.797], [3.453, 3.896, 14.05], [7.42, 5.064, 12.729], [0.459, 7.137, 10.323], [6.226, 7.408, 13.807], [2.82, 4.935, 17.189], [6.209, 5.521, 14.262], [3.098, 10.107, 13.33], [6.231, 1.332, 18.597], [5.545, 0.941, 14.187], [1.003, 5.176, 18.972]]}, "structure_after_r2SCAN": {"cell_angstrom": [10.5, 10.5, 28.0], "elements": "O Si O Si O O O O O O Si O Si O O O O Si O Si O O O Si O O Si O O O O Si Si Si O O Si O Si O O O O O O O Si Si Si O Si O Si Si O Si O O O O Si O Si Si O O O O O O Si O O Hf O O O O O O O Hf O O Hf O O Hf Hf Hf Hf O O O O O Hf O O O O O Hf O Hf Hf Hf O Hf O Hf Hf O O O Hf O Hf Hf O O O O Hf O O O O O O Hf O O Hf O O Hf O O Hf Hf O O O O Sn Sn O O O O Sn O Sn O O", "tags": "100011000101101101011011100110011111000111001110001001111000010000000100112112122211122211122211212112212121122112112112212212222112221121122211111111111111", "positions_angstrom": [[5.343, 3.376, 13.387], [8.499, 0.38, 6.506], [6.005, 5.307, 8.098], [9.253, 5.872, 7.041], [7.109, 1.67, 12.366], [6.768, 4.053, 10.218], [2.183, 1.842, 8.287], [8.112, 10.235, 7.949], [0.698, 2.908, 6.366], [6.358, 8.904, 9.331], [9.8, 2.844, 7.214], [1.354, 3.665, 14.531], [1.03, 2.156, 9.374], [5.594, 0.103, 7.48], [1.496, 3.639, 9.88], [8.99, 0.484, 11.08], [1.512, 9.627, 7.955], [7.051, 8.23, 10.616], [10.091, 1.973, 8.55], [9.445, 6.876, 9.893], [4.237, 3.951, 9.681], [7.318, 10.379, 5.494], [6.666, 0.904, 9.904], [2.892, 4.171, 10.57], [8.656, 8.158, 10.505], [7.854, 5.862, 6.209], [1.434, 7.113, 6.192], [1.238, 8.745, 14.67], [2.739, 8.246, 9.927], [1.994, 0.681, 5.926], [9.397, 4.352, 7.58], [1.596, 9.053, 13.142], [-0.065, 0.712, 11.775], [6.29, 2.067, 13.701], [9.954, 2.511, 15.522], [6.844, 9.489, 11.787], [5.011, 2.874, 6.291], [5.503, 6.865, 5.991], [4.252, 7.87, 5.999], [8.856, 5.539, 10.589], [1.858, 7.642, 12.373], [0.975, 1.141, 10.613], [9.069, 6.907, 8.304], [4.816, 9.271, 5.283], [0.352, 9.806, 12.408], [2.759, 5.762, 10.812], [7.353, 5.287, 11.142], [2.5, 8.381, 8.347], [2.096, 2.129, 6.682], [8.59, 2.023, 6.484], [1.957, 7.147, 10.859], [5.71, 4.23, 5.71], [5.738, 3.947, 8.974], [0.484, 2.228, 14.306], [10.316, 1.929, 12.862], [7.42, 0.556, 11.3], [1.576, 1.112, 14.609], [1.685, 7.072, 7.811], [0.053, 6.23, 6.073], [9.991, 10.393, 6.2], [1.025, 9.971, 6.425], [6.523, 6.724, 10.882], [6.66, 10.376, 8.662], [6.28, 5.552, 6.497], [3.852, 8.416, 7.466], [5.303, 1.534, 5.409], [3.381, 3.003, 6.257], [5.571, 2.79, 7.836], [1.128, 8.597, 5.597], [7.298, 2.532, 14.846], [5.718, 0.02, 5.856], [2.946, 6.941, 5.506], [6.456, 2.607, 17.408], [9.879, 0.726, 18.231], [6.217, 8.67, 20.522], [7.752, 9.156, 14.876], [9.539, 7.461, 16.519], [6.214, 3.423, 20.524], [9.662, 4.838, 16.598], [7.967, 3.097, 22.335], [7.966, 8.348, 22.336], [4.464, 4.537, 20.817], [2.946, 3.424, 12.01], [6.456, 4.84, 16.183], [0.808, 3.676, 16.834], [9.715, 8.671, 20.519], [0.973, 0.654, 22.282], [7.965, 9.786, 20.809], [4.489, 8.652, 16.993], [2.674, 0.734, 18.258], [8.13, 3.397, 16.481], [9.718, 0.696, 20.328], [4.467, 0.654, 22.282], [2.713, 3.424, 20.524], [4.438, 9.975, 18.721], [4.209, 2.021, 18.092], [4.467, 9.784, 20.81], [6.226, 7.548, 16.643], [0.964, 3.094, 22.342], [4.46, 7.198, 18.457], [7.965, -0.206, 18.574], [6.216, 5.947, 20.333], [2.715, 7.2, 21.914], [7.892, 4.852, 18.595], [2.715, 1.948, 21.909], [6.156, 9.058, 13.888], [9.716, 1.95, 21.91], [7.943, 7.436, 18.481], [3.444, 0.312, 14.706], [0.961, 8.348, 22.336], [0.966, 4.535, 20.817], [9.586, 6.171, 18.172], [2.926, -0.316, 16.597], [2.718, 0.701, 20.322], [6.11, 10.109, 16.775], [2.671, 6.137, 18.188], [4.461, 3.095, 22.338], [4.647, 3.61, 16.866], [7.951, 8.838, 16.842], [9.719, 3.42, 20.523], [7.958, 0.658, 22.28], [0.879, 7.242, 18.29], [0.972, 5.907, 22.286], [0.964, 9.787, 20.809], [1.156, 1.94, 17.772], [2.72, 5.95, 20.33], [2.714, 8.675, 20.527], [9.715, 5.946, 20.332], [7.967, 5.906, 22.288], [4.184, 5.132, 14.885], [6.311, 6.191, 18.185], [6.214, 0.697, 20.324], [4.467, 8.344, 22.336], [6.216, 7.198, 21.914], [2.694, 7.564, 16.707], [9.055, 2.434, 17.906], [9.716, 7.203, 21.912], [4.654, 4.736, 18.554], [4.485, 9.01, 14.97], [6.214, 1.949, 21.907], [7.968, 4.536, 20.815], [4.466, 5.904, 22.292], [1.052, -0.486, 18.73], [3.832, 2.349, 15.356], [9.859, 9.944, 16.714], [0.821, 8.468, 16.566], [3.288, 3.672, 13.904], [7.381, 4.934, 12.709], [0.487, 6.976, 10.23], [6.03, 7.155, 13.6], [2.671, 4.499, 16.903], [6.056, 5.301, 14.159], [2.923, 9.97, 12.99], [6.052, 0.873, 18.264], [5.412, 0.699, 13.934], [0.843, 4.739, 18.646]]}, "run_times": ["melt and quench of 2 cells with the learned potential PET-MAD, 64 runs (156 atoms): 2,024 to 5,084 s each on 4 vCPUs (AMD EPYC, Intel Xeon).", "r²SCAN relaxation, 128 runs (156 atoms): 91 to 918 s each on 16 vCPUs (AMD EPYC, Intel Xeon).", "HSE06 single point, 4 runs (156 atoms): 401 to 711 s each on 16 vCPUs (AMD EPYC, Intel Xeon)."]}